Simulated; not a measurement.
{"formula": "NiZrS2", "space_group": "Pnma", "property": "relaxed structure and formation energy", "method": {"name": "r²SCAN", "program": "dft", "known_error": "On compounds other than oxides and halides in our tests, it missed measured formation enthalpies by 0.06 eV per atom and volumes by 1.6% on average. Its competing phases and elements may have used any of our builds. Put on one zero, their energies agreed within 0.13 meV per atom in nine of ten, but about one magnetic run in fifty ended in another state."}, "notes": ["A learned potential took the relaxation's first steps, and DFT finished it. No distortion of lower symmetry was looked for, except any that an order of spins or orbitals brings, so the crystal may be unstable against one.", "The hull is built from a list of measured and predicted phases of these elements, in the same method. Most of those were relaxed by a learned potential and then loosely by DFT, which in a few left the potential's cell as it was.", "In our tests the cohesive energies of 22 transition metals missed by 0.4 eV per atom on average, and a compound carries its elements' errors in proportion.", "A label such as S1 counts that element's sites, in the structure's order."], "caution": "Some of these results are doubtful; see the notes after them.", "structure": {"cell": {"a": 12.595, "b": 3.706, "c": 5.895}, "sites": [["Ni", "4c", 0.0382, 0.25, 0.1557], ["Zr", "4c", 0.3797, 0.25, 0.983], ["S", "4c", 0.0512, 0.25, 0.7634], ["S", "4c", 0.2087, 0.25, 0.2564]], "relaxed_in": "r²SCAN", "before_relaxation": {"source": "a calculated one from the Open Quantum Materials Database", "space_group": "Pnma", "cell": {"a": 12.622, "b": 3.712, "c": 5.94}, "sites": [["Ni", "4c", 0.0383, 0.25, 0.1533], ["Zr", "4c", 0.3802, 0.25, 0.9811], ["S", "4c", 0.0529, 0.25, 0.7634], ["S", "4c", 0.2093, 0.25, 0.2557]]}}, "values": {"formation_energy_eV_per_atom": -1.367, "energy_above_hull_meV_per_atom": 11, "cohesive_energy_eV_per_atom": 5.43, "band_gap_eV": 0.0, "states_at_fermi_level_per_eV_per_atom": 0.018, "unenhanced_sommerfeld_coefficient_mJ_per_K2_per_mol_of_atoms": 0.04, "density_g_per_cm3": 5.17, "volume_Å3_per_atom": 17.2, "magnetic_order": "none", "dimensions_of_bonding": 3, "is_polar": false, "nearest_neighbours_Å": {"Ni–S": 2.22, "Zr–S": 2.54}, "neighbours": {"Ni": "4 S (2 at 2.22, 1 at 2.23 and 1 at 2.32 Å), 2 Ni at 2.78 Å and 3 Zr (2 at 2.87 and 1 at 2.92 Å) [NiS₄ tetrahedron, angles 101 to 116°]", "Zr": "6 S at 2.54 to 2.69 Å, 3 Ni (2 at 2.87 and 1 at 2.92 Å) and 4 Zr (2 at 3.56 and 2 at 3.71 Å) [ZrS₆ octahedron, angles 84 to 94°]", "S1": "3 Ni (2 at 2.22 and 1 at 2.32 Å) and 3 Zr (1 at 2.60 and 2 at 2.63 Å)", "S2": "1 Ni at 2.23 Å and 3 Zr (2 at 2.54 and 1 at 2.69 Å)"}, "lowest_mixture_of_other_formulas": [{"formula": "Ni3Zr4S8", "space_group": "P3m1", "share_of_atoms": 0.938, "formation_energy_eV_per_atom": -1.469, "structure_is_from": "our own calculations"}, {"formula": "Ni", "share_of_atoms": 0.062}], "energy_above_that_mixture_meV_per_atom": 11}, "notes_on_the_results": {"notes": ["The states at the Fermi level are averaged over about 0.1 eV. The mesh of k-points doesn't resolve so few, so they and the Sommerfeld coefficient are only rough.", "Through its 4 S, Ni shares edges with 2 Ni and 3 Zr, and corners with 2 Ni (Ni–S–Ni 113°) and 6 Zr. Through its 6 S, Zr shares edges with 3 Ni and 4 Zr, and corners with 6 Ni and 4 Zr (Zr–S–Zr 132°).", "The formation energy is relative to ferromagnetic fcc Ni, ω-Zr (lower in r²SCAN than its usual form) and orthorhombic S₈.", "Another structure of this formula, one from our own calculations in space group P3m1, lies 11 meV per atom below the crystal. That structure has a formation energy of −1.377 eV per atom and 17.0 Å³ per atom, and is listed with 4 atoms in its primitive cell. On its own mesh of k-points, that structure's gap is zero in r²SCAN.", "The relaxed crystal is itself among the listed phases, one from OQMD.", "No lower state came from starting with parallel or opposed spins.", "Any gap is under 0.05 eV, as the valence and conduction bands touch or nearly do. They are at most 0.02 eV apart.", "Its bands, in r²SCAN, touch or overlap only slightly, and that functional can close a real gap."]}, "run_times": {"relaxation_and_ground_state": ["The learned potential PET-OMat, first guess at the structure, which DFT may not use (16 atoms): 10 s on 4 vCPUs (Intel Xeon).", "r²SCAN single point, 5 runs (spin-polarised): from 9 s (16 atoms, 32 k-points) to 29 s (32 atoms, 75 k-points, light settings) on 16 vCPUs (AMD EPYC), summing to 1.7 min.", "r²SCAN single point, 7 runs (16 atoms): from 14 s to 59 s (both of those: 112 k-points, spin-polarised, light settings) on 4 vCPUs, summing to 3.3 min.", "r²SCAN relaxation (16 atoms, 160 k-points, 7 steps): 1.9 min on 4 vCPUs (Intel Xeon Platinum 8259CL).", "r²SCAN single point with band energies, 2 runs (16 atoms, 160 k-points): 16 s (bands at 181 k-points) and 29 s (bands at 491 k-points) on 16 vCPUs (AMD EPYC).", "r²SCAN single point with band energies (16 atoms, 160 k-points, bands at 18 k-points): 19 s on 4 vCPUs (Intel Xeon 6975P-C).", "Together these used 62 vCPU-minutes."]}}